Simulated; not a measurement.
{"formula": "Li2GaAlSe4", "space_group": "I-4", "property": "band gap", "method": {"name": "HSE06, without phonons or spin–orbit coupling, but for the values that name the coupling", "program": "dft", "known_error": "In our tests on 150 semiconductors to which it gave 1 to 4 eV, HSE06 missed the measured gap by 0.3 eV on average, and was up to about 1 eV too narrow in ionic ones."}, "notes": ["In our tests on 16 gaps under 4 eV, HSE06 with the coupling was 0.2 eV narrower than measured on average, and it can be 1 eV narrower in an ionic crystal."], "values": {"band_gap_eV": 3.59, "gap_type": "direct", "valence_top_at": "Γ", "conduction_bottom_at": "Γ", "least_direct_gap_eV": 3.59, "band_gap_with_spin_orbit_eV": 3.51}, "structure": {"cell": {"a": 5.876, "c": 10.784}, "sites": [["Li", "2a", 0, 0, 0], ["Li", "2c", 0, 0.5, 0.25], ["Ga", "2b", 0, 0, 0.5], ["Al", "2d", 0, 0.5, 0.75], ["Se", "8g", 0.2289, 0.2508, 0.6262]], "relaxed_in": "r²SCAN", "starting_structure": "a calculated one from the Open Quantum Materials Database"}, "ground_state": {"method": "r²SCAN", "program": "dft", "energy_above_hull_meV_per_atom": 1, "band_gap_eV": 3.14, "magnetic_order": "none"}, "notes_on_the_results": {"notes": ["The gap with spin–orbit coupling is HSE06's, less the 0.08 eV that the coupling takes from the gap in r²SCAN on this structure."]}, "run_times": {"this_property": ["HSE06 single point with band energies (8 atoms, 32 k-points, bands at 4 k-points): 14 s on 16 vCPUs (Intel Xeon).", "r²SCAN+SOC single point with band energies (8 atoms, 4×4×4 k-mesh, with a search for the band edges over many further k-points): 13 s on 16 vCPUs (AMD EPYC).", "Together these used 7.2 vCPU-minutes.", "Of these, the runs added for a study of the band edges with spin–orbit coupling (methods run: r²SCAN+SOC) used 3.5 vCPU-minutes.", "A calculation may also rest on runs that weren't added for it."]}}